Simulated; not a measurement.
{"formula": "C17H17ClN2O3", "space_group": "P-1", "property": "spin–orbit splittings at the band edges", "method": {"name": "r²SCAN with spin–orbit coupling", "program": "dft", "known_error": "In our tests on 11 semiconductors with no atom heavier than tellurium, r²SCAN's split-off energies were typically 5% under the measured ones (in Carrier and Wei, arXiv:cond-mat/0403409), while its gaps are usually too narrow, and its spin splittings have had only one test against measurement (Sakano et al., arXiv:1205.3005)."}, "notes": ["The bands, and so the gap, were made self-consistent with spin–orbit coupling, with no atom moved.", "The crystal has an inversion, which with time reversal keeps every level twofold, so no band's spins are split.", "Coordinates of k are in the reciprocal axes of the conventional cell.", "The remaining notes are on the crystal's structure and ground state.", "In a crystal of molecules, the gap in r²SCAN+rVV10 was typically 35 to 45% narrower than by G₀W₀ in our tests."], "caution": "The crystal's structure or ground state is in some doubt; see the notes after the results.", "values": {"r²SCAN_gap_without_the_coupling_eV": 2.65, "r²SCAN_gap_with_the_coupling_eV": 2.65, "valence_top_at": "zone-boundary point k = (0.5, −0.5, 0.5)", "conduction_bottom_at": "near k = (−0.46, 0.12, 0.29)", "valence_spin_splitting_meV": 0, "valence_spin_splitting_coefficient_α_eV_Å": 0, "conduction_spin_splitting_meV": 0, "conduction_spin_splitting_coefficient_α_eV_Å": 0}, "structure": {"cell": {"a": 8.297, "b": 9.509, "c": 11.107, "alpha": 112.41, "beta": 97.36, "gamma": 106.4}, "sites": [["C", "2i", 0.0124, 0.4633, 0.2704], ["C", "2i", 0.1009, 0.9589, 0.3169], ["C", "2i", 0.0781, 0.1029, 0.6707], ["C", "2i", 0.1038, 0.5289, 0.8399], ["C", "2i", 0.1259, 0.2681, 0.6715], ["C", "2i", 0.1493, 0.6498, 0.9719], ["C", "2i", 0.1649, 0.3999, 0.8151], ["C", "2i", 0.1788, 0.8751, 0.6742], ["C", "2i", 0.1951, 0.0293, 0.665], ["C", "2i", 0.2527, 0.6448, 0.0776], ["C", "2i", 0.3127, 0.2299, 0.1803], ["C", "2i", 0.3006, 0.1063, 0.235], ["C", "2i", 0.2668, 0.3942, 0.922], ["C", "2i", 0.2786, 0.2976, 0.611], ["C", "2i", 0.311, 0.5158, 0.0527], ["C", "2i", 0.307, 0.4174, 0.5648], ["C", "2i", 0.3934, 0.2189, 0.6141], ["H", "2i", 0.0132, 0.2681, 0.6091], ["H", "2i", 0.0404, 0.3517, 0.2312], ["H", "2i", 0.0449, 0.533, 0.6456], ["H", "2i", 0.045, 0.8035, 0.661], ["H", "2i", 0.1001, 0.7486, 0.9914], ["H", "2i", 0.1368, 0.5654, 0.3114], ["H", "2i", 0.2083, 0.1826, 0.0887], ["H", "2i", 0.2378, 0.8042, 0.604], ["H", "2i", 0.3079, 0.3419, 0.2556], ["H", "2i", 0.2855, 0.7403, 0.179], ["H", "2i", 0.3148, 0.9961, 0.1647], ["H", "2i", 0.3139, 0.2943, 0.9033], ["H", "2i", 0.3976, 0.155, 0.3307], ["H", "2i", 0.4372, 0.2593, 0.155], ["H", "2i", 0.3915, 0.5101, 0.1343], ["H", "2i", 0.3867, 0.8263, 0.4136], ["H", "2i", 0.4094, 0.666, 0.4484], ["O", "2i", 0.1271, 0.0579, 0.2573], ["O", "2i", 0.2137, 0.9141, 0.3545], ["O", "2i", 0.3586, 0.0965, 0.6526], ["N", "2i", 0.3212, 0.5173, 0.5265], ["N", "2i", 0.4555, 0.755, 0.4183], ["Cl", "2i", 0.3004, 0.9232, 0.8412]], "relaxed_in": "r²SCAN+rVV10", "starting_structure": "a measured one from the Crystallography Open Database"}, "ground_state": {"method": "r²SCAN+rVV10", "program": "dft", "energy_above_hull_meV_per_atom": 246, "magnetic_order": "none"}, "notes_on_the_results": {"notes": ["Without the coupling, neither edge is a threefold level that lies clear of the other bands, so no split-off energy is given.", "The remaining notes are on the crystal's structure and ground state.", "The crystal's relaxation moved far from the starting structure.", "Its volume ends 8% smaller than in the measured structure from which it began. The calculation leaves out thermal and zero-point expansion."]}, "run_times": {"this_property": ["r²SCAN single point, 2 runs (80 atoms): 20 s (60 k-points) and 29 s (12 k-points) on 16 vCPUs.", "r²SCAN single point with band energies, 2 runs (80 atoms, 12 k-points): 35 s (bands at 81 k-points) and 62 s (bands at 70 k-points) on 16 vCPUs.", "r²SCAN+SOC single point with band energies (80 atoms, 12 k-points, with a search for the band edges over many further k-points): 24 s on 16 vCPUs (AMD EPYC).", "Together these used 45 vCPU-minutes."]}}